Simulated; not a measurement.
{"formula": "La5Rh2Sb", "space_group": "I4/mcm", "property": "magnetic ground state among collinear orders", "method": {"name": "r²SCAN", "program": "dft", "known_error": "On metals with no moment on V to Ni or in an f shell in our tests, it told rightly whether a magnet has a net moment or is an antiferromagnet in 4 of 7, gave moments to 7 of 18 that have no magnetic order, and made weak magnets' moments several times too large. Its competing phases and elements may have used any of our builds. Put on one zero, their energies agreed within 0.13 meV per atom in nine of ten, but about one magnetic run in fifty ended in another state."}, "notes": ["The moments are spins alone, and a site's is that within a sphere whose radius is about 0.4 of its atom's shortest bond.", "A label such as La1 counts that element's sites, in the structure's order.", "The values with spin–orbit coupling rest on a further run, with no atom moved and the spins started along c. All the others leave it out."], "caution": "Some of these results are doubtful; see the notes after them.", "values": {"magnetic_order": "ferromagnetic", "kind_of_order_is_decided_in_this_method": false, "net_moment_μB_per_formula_unit": 0.53, "magnetisation_T": 0.026, "site_moments_μB": {"La1": -0.03, "La2": 0.03}, "spin_polarisation_at_fermi_level_percent": -22, "with_spin_orbit": {"net_spin_moment_μB_per_formula_unit": 0.66}, "without_it_on_the_same_k_points": {"net_spin_moment_μB_per_formula_unit": 0.68}, "list_of_orders": [{"order": "parallel spins", "energy_meV_per_magnetic_atom": 0}, {"order": "no moments", "energy_meV_per_magnetic_atom": 1.4}]}, "structure": {"cell": {"a": 8.168, "c": 13.892}, "sites": [["La", "4c", 0, 0, 0], ["La", "16l", 0.1579, 0.6579, 0.1353], ["Rh", "8h", 0.3559, 0.8559, 0], ["Sb", "4a", 0, 0, 0.25]], "relaxed_in": "r²SCAN", "starting_structure": "a calculated one, made by putting other elements into a structure from the Materials Project or the Crystallography Open Database and relaxing it with the learned potential PET-OMat"}, "ground_state": {"method": "r²SCAN", "program": "dft", "energy_above_hull_meV_per_atom": 34}, "notes_on_the_results": {"notes": ["By their coarse meshes of k-points, the list's energies can be several meV off.", "The polarisation is averaged over about 0.1 eV, and is negative since it favours the minority spin.", "The magnetic order is undecided, since the lowest states are too close to rank with confidence. One of them has no moments, and the values are for another. DFT often gives a metal weak moments that the real one lacks, so this one's may not be real.", "This is the lowest state found from seven collinear starts. The list's distances and energies, per La or Rh atom, are from rougher runs with fewer k-points, on the structure relaxed from parallel spins. With the full k-points, and relaxed only where that promised a gain, the best other state lies 1.6 meV per La or Rh atom higher."]}}